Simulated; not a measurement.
{"formula": "BaCaPdAg", "space_group": "R3m", "property": "electric field gradients and quadrupole couplings", "method": {"name": "r²SCAN", "program": "our DFT code", "known_error": "In our tests on 74 crystals, 83 quadrupole couplings of various elements lay typically 10% from the measured ones, and within 25% four times in five, though small ones can be far off."}, "notes": ["The gradients are for atoms at rest. Vzz is the tensor's principal value of largest size. A coupling is the size of eQVzz/h, for the isotope's tabulated quadrupole moment Q (Stone, IAEA, INDC(NDS)-0833, 2021).", "The gradient at Pd is what is left of large parts that cancel. In our repeats of gradients over 0.3 × 10²¹ V/m² that passed our other checks, our DFT code's and VASP's sizes differed by over a quarter at 3 of 36 sites of Pd and 12 of 55 of Pt."], "caution": "Some of these results are doubtful; see the notes after them.", "values": {"sites": {"Ba": {"Vzz_1e21_V_per_m2": -4.56, "asymmetry": 0.0, "Vzz_axis": "along c (along its bonds to Ag and Pd)", "isotope": "137Ba", "quadrupole_coupling_size_MHz": 26.0, "highest_NQR_line_MHz": 13.0}, "Ca": {"Vzz_1e21_V_per_m2": 4.72, "asymmetry": 0.0, "isotope": "43Ca", "quadrupole_coupling_size_MHz": 4.65, "highest_NQR_line_MHz": 0.997}, "Pd": {"Vzz_1e21_V_per_m2": 0.88, "asymmetry": 0.0, "isotope": "105Pd", "quadrupole_coupling_size_MHz": 14.0, "highest_NQR_line_MHz": 4.2}, "Ag": {"Vzz_1e21_V_per_m2": 2.79, "asymmetry": 0.0}}}, "structure": {"cell": {"a": 5.009, "c": 16.578}, "sites": [["Ba", "3a", 0, 0, 0], ["Ca", "3a", 0, 0, 0.492], ["Pd", "3a", 0, 0, 0.8007], ["Ag", "3a", 0, 0, 0.2093]], "relaxed_in": "r²SCAN", "starting_structure": "a calculated one from the Alexandria database"}, "ground_state": {"method": "r²SCAN", "program": "our DFT code", "energy_above_hull_meV_per_atom": 79, "magnetic_order": "none"}, "notes_on_the_results": {"notes": ["At Ca, Pd and Ag, a coarser mesh of k-points may change the gradient by up to a quarter, or by 0.04 × 10²¹ V/m² where it is small."]}, "run_times": {"this_property": ["Our DFT code, r²SCAN single point with electric field gradients, 2 runs (4 atoms): 12 s (3,584 k-points) and 38 s (22×22×22 k-mesh) on 16 vCPUs (AMD EPYC)."]}}